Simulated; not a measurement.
{"formula": "Cs3Tl3VI8", "space_group": "R-3m", "property": "Bader charges", "method": {"name": "r²SCAN+U+rVV10 (U = 1 eV on V), with Bader's analysis of the density", "program": "our DFT code", "known_error": "In our tests on over 100 crystals, our DFT code's and VASP's mean charges of an element differed by 0.01 e in the median, and by about 0.3 e at most, in perchlorates, where our DFT code's match a calculation with all the electrons."}, "notes": ["A Bader charge is not an oxidation state: in a salt it's usually smaller, and in an alloy it also counts how the atoms share the space.", "Our own script averages the atoms' charges, and gives any maximum of the density on a bond between two like atoms of a non-metal or metalloid to those atoms.", "The values leave out spin–orbit coupling.", "The remaining notes are on the crystal's structure and ground state.", "In our tests on five chlorides and bromides, the gap in r²SCAN with a U was up to 1.5 eV too narrow.", "With spin–orbit coupling a gap in r²SCAN+U+rVV10 is usually too narrow, so it needn't be nearer the real one than the gap without.", "r²SCAN+U+rVV10 can choose the wrong magnetic order, or give one to a crystal that really has none."], "caution": "The crystal's structure or ground state is in some doubt; see the notes after the results.", "structure": {"cell": {"a": 10.486, "c": 23.402}, "sites": [["Cs", "9d", 0.5, 0, 0.5], ["Tl", "9e", 0.5, 0, 0], ["V", "3b", 0, 0, 0.5], ["I", "6c", 0, 0, 0.2593], ["I", "18h", 0.1312, 0.8688, 0.5731]], "relaxed_in": "r²SCAN+U+rVV10 (U = 1 eV on V)", "starting_structure": "a calculated one from the Alexandria database"}, "values": {"mean_charges_e": {"Cs": 0.81, "Tl": 0.6, "V": 1.26, "I": -0.69}, "mean_basin_volumes_Å3": {"Cs": 40.3, "Tl": 35.1, "V": 14.3, "I": 52.1}}, "ground_state": {"method": "r²SCAN+U+rVV10", "program": "our DFT code", "energy_above_hull_meV_per_atom": 82, "magnetic_order": "antiferromagnetic", "kind_of_order_is_decided_in_this_method": false}, "notes_on_the_results": {"notes": ["The basins leave out 11% of the cell, where the density is under 0.001 electrons per bohr³.", "The remaining notes are on the crystal's structure and ground state.", "The magnetic order is undecided, since the lowest states are too close to rank with confidence. The spins lie 9.9 Å or more apart and hardly couple, so they would be paramagnetic at all but the lowest temperatures.", "The gap depends on the order: in r²SCAN+U+rVV10 and on the same k-points, another state, with a net moment of 3.0 μB per formula unit, has a gap that is 0.18 eV narrower.", "The ground state's band edges weren't searched for again with spin–orbit coupling, so its gap with that may be too wide."]}, "run_times": {"this_property": ["Our DFT code, r²SCAN+U+rVV10 single point with Bader charges (30 atoms, 32 k-points, spin-polarised): 1.8 min on 16 vCPUs (Intel Xeon)."]}}